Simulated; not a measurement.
{"formula": "NiPd4Au", "space_group": "Pmmm", "property": "optical response and colour of a metal", "method": {"name": "r²SCAN", "program": "dft", "known_error": "In our tests on 21 metals, its reflectance near 633 nm missed the measured one by 4 percentage points in the median, but by 19 to 28 in copper, TiN and AuAl₂, and in an earlier test by 38 in VN."}, "notes": ["The spectrum is that of independent particles, without local fields or spin–orbit coupling. The free electrons' damping isn't calculated, but taken as 0.1 eV. The transitions between bands are smeared by 0.1 eV, and their lifetimes, which would smooth peaks and dips, are left out.", "A reflectance is a flat surface's at normal incidence, and the colour is that of its mirror reflection in daylight. They and ε are means over polarisations. The film is free-standing and has that mean ε, and the sunlight is AM1.5G. The sphere is far smaller than the wavelength, and a value for a range is a mean over photon energy.", "These are the figures of the magnetic order that is given, and can change much with that order. The plasma energy and colour can be far off if the moments are false.", "The lowest plasmon is taken as the first energy at which ε₁ rises through zero with an ε₂ under 2, or under 5 if that zero is sharp.", "The remaining notes are on the crystal's structure and ground state.", "r²SCAN can give a metal moments that are too large, or that the real one lacks, and can choose the wrong order."], "structure": {"cell": {"a": 2.772, "b": 3.861, "c": 8.325}, "sites": [["Ni", "1a", 0, 0, 0], ["Pd", "2q", 0, 0, 0.3197], ["Pd", "2t", 0.5, 0.5, 0.1564], ["Au", "1h", 0.5, 0.5, 0.5]], "relaxed_in": "r²SCAN", "starting_structure": "a calculated one from the Alexandria database"}, "values": {"unscreened_plasma_energy_of_free_electrons_eV": 5.41, "least_unscreened_plasma_energy_over_polarisations_eV": 5.0, "polarisation_of_plasmon_and_onset": "along a", "lowest_plasmon_eV": null, "interband_onset_eV": null, "reflectance_percent": {"450 nm": 60, "550 nm": 64, "633 nm": 67, "650 nm": 67}, "permittivity_at_633_nm": {"ε1": -12, "ε2": 20}, "interband_ε2": {"0.5 eV": 82, "0.75 eV": 67, "1 eV": 47, "1.25 eV": 32, "1.5 eV": 26, "2 eV": 19, "3 eV": 11, "5 eV": 4.9}, "plasmonic_quality_−ε1/ε2_at_633_nm": 0.59, "colour_CIELAB": {"L*": 84, "a*": 1, "b*": 4, "C*": 4}, "sunlight_absorbed_by_an_opaque_piece_percent": 30, "daylight_through_a_10_nm_film_percent": 24, "width_of_hyperbolic_range_eV": 0.0, "absorption_of_a_small_sphere_in_water_um2_per_um3": {"400 to 700 nm": 17, "700 to 1350 nm": 3.8}, "mean_interband_ε2_from_800_to_2500_nm": 48}, "ground_state": {"method": "r²SCAN", "program": "dft", "energy_above_hull_meV_per_atom": 39, "magnetic_order": "ferromagnetic"}, "notes_on_the_results": {"notes": ["The free electrons' plasma energy is 5.41 eV (6.0 along a, 5.2 along b and 5.0 along c). The plasmon is given for light polarised along a, where the crystal conducts best. That polarisation's ε₁ first rises through zero at 7.54 eV, but with an ε₂ of 2.5 that is too damped to count as a plasmon. With such a loss a zero counts only if its width is under a fifth of its energy, and this one's width is 7.02 eV. That polarisation has no plasmon up to 24 eV.", "For light polarised along a, the ε₂ of the transitions between bands is already over 1 at 0.3 eV, the lowest energy that is looked at, so no onset is given.", "At 633 nm, depending on the polarisation, it reflects 67% along a, 68% along b and 66% along c, a contrast of 2 points.", "The absorption of a small sphere of it in water has no strong, clear peak between 0.5 and 5 eV, but rises to 99 μm² per μm³ by 5 eV. The sphere's plasmon needs ε₁ near −3.5 and a small ε₂.", "From 7.36 eV to 7.54 eV, ε₁ is negative for one polarisation and positive for another. But to count as hyperbolic it has to be larger in size than ε₂ in both, and no such range is 0.05 eV wide. Within that stretch it comes nearest at 7.42 eV, where ε is −0.06 + 2.6i along a, 0.05 + 2.5i along b and 0.06 + 2.5i along c."]}, "run_times": {"this_property": ["r²SCAN single point with independent-particle optics (6 atoms, 936 k-points, 468-point k-mesh for the optics, 111 bands, k·p interpolation between the k-points, spin-polarised): 3.9 min on 4 vCPUs (AMD EPYC)."]}}